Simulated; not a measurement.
{"formula": "YMn4Ga8", "space_group": "I4/mmm", "property": "relaxed structure and formation energy", "method": {"name": "r²SCAN", "program": "dft", "known_error": "On magnetic metals in our tests, it missed measured formation enthalpies by 0.08 eV per atom and volumes by 2% on average. Its competing phases and elements may have used any of our builds. Put on one zero, their energies agreed within 0.13 meV per atom in nine of ten, but about one magnetic run in fifty ended in another state."}, "notes": ["A learned potential took the relaxation's first steps, and DFT finished it. No distortion of lower symmetry was looked for, except any that an order of spins or orbitals brings, so the crystal may be unstable against one.", "The hull is built from a list of measured and predicted phases of these elements, in the same method. Most of those were relaxed by a learned potential and then loosely by DFT, which in a few left the potential's cell as it was.", "In our tests the cohesive energies of 22 transition metals missed by 0.4 eV per atom on average, and a compound carries its elements' errors in proportion.", "The states at the Fermi level are averaged over about 0.1 eV.", "A label such as Ga1 counts that element's sites, in the structure's order.", "The formation energy is relative to hcp Y (ferromagnetic in r²SCAN, unlike the real metal; the moments lower that metal by about 40 meV per Y atom), antiferromagnetic δ-Mn (lower in r²SCAN than its usual form) and α-Ga.", "Our list of phases has no other structure of this formula, so none was compared.", "A non-collinear magnetic order, of which none was calculated, may be lower.", "r²SCAN can give a metal moments that are too large, or that the real one lacks, and can choose the wrong order."], "caution": "Some of these results are doubtful; see the notes after them.", "structure": {"cell": {"a": 8.827, "c": 5.311}, "sites": [["Y", "2a", 0, 0, 0], ["Mn", "8f", 0.25, 0.25, 0.25], ["Ga", "8i", 0.3397, 0, 0], ["Ga", "8j", 0.2704, 0.5, 0]], "relaxed_in": "r²SCAN", "before_relaxation": {"source": "a calculated one from the Alexandria database", "space_group": "I4/mmm", "cell": {"a": 8.78, "c": 5.215}, "sites": [["Y", "2a", 0, 0, 0], ["Mn", "8f", 0.25, 0.25, 0.25], ["Ga", "8i", 0.3333, 0, 0], ["Ga", "8j", 0.2724, 0.5, 0]]}}, "values": {"formation_energy_eV_per_atom": -0.29, "energy_above_hull_meV_per_atom": 48, "cohesive_energy_eV_per_atom": 3.35, "band_gap_eV": 0.0, "states_at_fermi_level_per_eV_per_atom": 0.44, "unenhanced_sommerfeld_coefficient_mJ_per_K2_per_mol_of_atoms": 1.04, "density_g_per_cm3": 6.95, "volume_Å3_per_atom": 15.92, "magnetic_order": "antiferromagnetic", "kind_of_order_is_decided_in_this_method": true, "net_moment_μB_per_formula_unit": 0.0, "dimensions_of_bonding": 3, "is_polar": false, "nearest_neighbours_Å": {"Mn–Ga": 2.58, "Y–Ga": 3.0}, "neighbours": {"Y": "12 Ga (4 at 3.00 and 8 at 3.34 Å) and 8 Mn at 3.39 Å", "Mn": "8 Ga (4 at 2.58 and 4 at 2.69 Å), 2 Mn at 2.66 Å and 2 Y at 3.39 Å [icosahedron]", "Ga1": "4 Mn at 2.69 Å, 9 Ga (2 at 2.78, 3 at 2.83 and 4 at 3.33 Å) and 1 Y at 3.00 Å", "Ga2": "4 Mn at 2.58 Å, 6 Ga (2 at 2.78, 2 at 2.83 and 2 at 2.87 Å) and 2 Y at 3.34 Å [distorted icosahedron]"}, "lowest_mixture_of_other_formulas": [{"formula": "MnGa", "space_group": "P4/mmm", "share_of_atoms": 0.462, "formation_energy_eV_per_atom": -0.236, "structure_is_from": "the Materials Project"}, {"formula": "Y2MnGa6", "space_group": "Fm-3m", "share_of_atoms": 0.346, "formation_energy_eV_per_atom": -0.586, "structure_is_by_analogy": true}, {"formula": "MnGa4", "space_group": "Im-3m", "share_of_atoms": 0.192, "formation_energy_eV_per_atom": -0.14, "structure_is_from": "the Materials Project"}], "energy_above_that_mixture_meV_per_atom": 48}, "notes_on_the_results": {"notes": ["The relaxed crystal is itself among the listed phases, one built by analogy with a form of YMn₄Al₈.", "In its magnetic order, a distortion shifts atoms by up to 0.05 Å, which is averaged out in the structure that is given."]}, "run_times": {"relaxation_and_ground_state": ["The learned potential PET-OMat, first guess at the structure, which DFT may not use (13 atoms): 7 s on 4 vCPUs (Intel Xeon).", "r²SCAN single point, 5 runs (13 atoms): from 10 s (160 k-points, light settings) to 19 s (160 k-points, spin-polarised, light settings) on 4 vCPUs (AMD EPYC), summing to 77 s.", "r²SCAN single point, 14 runs (spin-polarised): from 10 s (13 atoms, 160 k-points, light settings) to 2.5 min (26 atoms, 324 k-points) on 16 vCPUs (AMD EPYC), summing to 7.5 min.", "r²SCAN relaxation, 7 runs (spin-polarised): from 15 s (13 atoms, 180 k-points, 6 steps) to 1.9 min (26 atoms, 120 k-points, 6 steps) on 16 vCPUs (AMD EPYC), summing to 5.5 min.", "r²SCAN single point with band energies (26 atoms, 324 k-points, bands at 164 k-points, spin-polarised): 4.5 min on 16 vCPUs (AMD EPYC).", "Together these used 4.8 vCPU-hours."]}}